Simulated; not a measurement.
{"formula": "Zr4Co2In5", "space_group": "P2/m", "property": "surface energy and work function", "of": {"face": "(1 0 0)", "termination": "half a plane of In, with In at 0.31 Å and Zr at 2.22 Å beneath it as cut"}, "method": {"name": "r²SCAN on a slab", "program": "dft", "known_error": "In our r²SCAN tests on four faces of Fe and Ni, work functions were 0.25 to 1.0 eV too low, and Fe's mean surface energy matched measurement; other magnets' are untested."}, "notes": ["Those differ slightly, which adds to the error of any difference between the runs, and can by itself fail a check.", "The slab was started in the crystal's magnetic order, and no other was tried at the face.", "The surface stress is rough: in our test on one face of a metal, it went from 0.8 to 1.9 N/m with the mesh and the thickness.", "The moments are sizes, for each element's outermost atoms, however deep those lie. Each is within a sphere whose radius is about 0.4 of its atom's shortest bond, so a change in that bond at the face changes the value by that alone.", "The cut leaves half of one plane on each side, and a face that ends in a whole plane can have very different values.", "The cut breaks 20.1 Zr–In (3.13 to 3.24 Å) and 16.8 In–In (2.96 to 3.22 Å) bonds per nm², for the two new faces together.", "The slab is bare and stoichiometric. A learned potential (PET-OMat) chose its cut and starting positions, from which r²SCAN relaxed it. A reconstruction may have been missed, and no other thickness was tried.", "The remaining notes are on the crystal's structure and ground state.", "r²SCAN can give a metal moments that are too large, or that the real one lacks, and can choose the wrong order."], "values": {"surface_energy_J_per_m2": 1.18, "work_function_eV": 4.48, "tensile_surface_stress_averaged_over_directions_N_per_m": 1.7, "outer_atoms_move_out_from_slab_middle_A": {"In": 0.27}, "moment_within_spheres_of_topmost_atoms_μB": {"Co": 1.09}, "their_moment_within_spheres_in_the_crystal_μB": {"Co": 1.07}}, "structure": {"cell": {"a": 7.512, "b": 3.269, "c": 9.125, "beta": 94.74}, "sites": [["Zr", "2m", 0.2963, 0, 0.5609], ["Zr", "2m", 0.3178, 0, 0.154], ["Co", "2n", 0.4258, 0.5, 0.3661], ["In", "1b", 0, 0.5, 0], ["In", "2n", 0.0417, 0.5, 0.3307], ["In", "2n", 0.3401, 0.5, 0.8568]], "relaxed_in": "r²SCAN", "starting_structure": "a calculated one from the Materials Project", "slab": {"atoms": 44, "thickness_A": 15.0, "surface_cell": {"a": 3.27, "b": 18.25, "gamma": 90.0}}}, "ground_state": {"method": "r²SCAN", "program": "dft", "energy_above_hull_meV_per_atom": 0, "magnetic_order": "antiferromagnetic"}, "notes_on_the_results": {"notes": ["Another cut of this face gives 1.29 J/m², as the mean of its two sides."]}, "run_times": {"this_property": ["The learned potential PET-OMat, first guess at the structure, which DFT may not use (22 atoms): 14 s on 4 vCPUs (Intel Xeon).", "The learned potential PET-OMat, screening and relaxations of candidate slabs, 3 runs (at most 96 atoms): from 84 s (1 face) to 3.5 min (12 faces) on 16 vCPUs (Intel Xeon), summing to 6.5 min.", "r²SCAN relaxation in a fixed cell, 4 runs (spin-polarised, cell with vacuum): from 95 s (22 atoms, 48 k-points, 5 steps) to 8.6 min (44 atoms, 36 k-points, 13 steps) on 16 vCPUs (AMD EPYC), summing to 20 min.", "r²SCAN single point, 7 runs (spin-polarised): from 69 s (22 atoms, 459 k-points) to 11 min (44 atoms, 68 k-points, cell with vacuum) on 16 vCPUs (AMD EPYC), summing to 25 min.", "r²SCAN single point, with its SCF unconverged (44 atoms, 51 k-points, spin-polarised, cell with vacuum): 61 min on 16 vCPUs (AMD EPYC).", "r²SCAN single point (44 atoms, 51 k-points, spin-polarised, cell with vacuum): 51 min on 32 vCPUs (Intel Xeon).", "r²SCAN relaxation in a fixed cell (44 atoms, 24 k-points, spin-polarised, cell with vacuum, 6 steps): 34 min on 16 vCPUs (AMD EPYC).", "Together these used 66 vCPU-hours.", "These runs were for 5 cuts of its faces together."]}}